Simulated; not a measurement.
{"formula": "CuNi2O4", "space_group": "Fd-3m", "property": "orbital make-up of the electronic states", "method": {"name": "r²SCAN+U (U = 2.4 eV on Ni), with Löwdin's projections of the states", "program": "our DFT code", "known_error": "In our tests on eleven compounds of Cr to Ni, VASP's U, which acts on other orbitals than our DFT code's, gave the d states 1 to 9 points more of the valence edge, in one made the lowest empty state another band's, and moved the d states' centre up by up to 0.4 eV and the anion's p down by up to 0.6 in the five where those were compared, while another choice of orbitals often changes a share by 10 to 60% of itself."}, "notes": ["Our DFT code projects the states on free atoms' orbitals, made orthogonal by Löwdin's method, and our own script averages over energy, so counts and shares are approximate.", "A shell's centre is the mean energy of the middle 80% of its filled states, over all its element's atoms, and its marks are the means around their 10% and 90% points. Its count includes its share of the bonds, so a formally empty shell has one too.", "What a shell has below the lowest energy that is counted, as in the 2s bands of N, O and F, is left out, so its count can be short.", "Energies are from the Fermi level, and states are counted down to −12 eV. A shell may have gaps between its marks, so its centre is a mean and needn't be a level. Weight in a distant band can pull a mark far out, and the centre too.", "The U lowers the filled states of the shell that it acts on and raises the empty ones, so these figures depend on its size.", "Densities of states are of both spins, and are converged to about 5%, except beside narrow peaks and in dips. Those at the Fermi level are averaged over about 0.1 eV, so beside a steep edge they take in its tail.", "The rest of the states lies in shells that aren't named, such as most elements' outer s, or in no orbital, as between the atoms. Most metals' empty p shells aren't projected on, so their neighbours' counts and shares take in part of that weight.", "The remaining notes are on the crystal's structure and ground state.", "r²SCAN binds monovalent Cu in oxides too weakly against divalent Cu and the metal, by about 0.1 eV for each Cu atom in our test against measurement. So it makes Cu₂O unstable against CuO and Cu, though the real one is stable.", "r²SCAN+U can choose the wrong magnetic order, or give one to a crystal that really has none."], "caution": "The crystal's structure or ground state is in some doubt; see the notes after the results.", "values": {"filled_shells": {"Cu 3d": {"electrons_per_atom": 9.2, "centre_eV": -2.6, "lower_mark_eV": -5.3, "upper_mark_eV": -0.9}, "Ni 3d": {"electrons_per_atom": 8.1, "centre_eV": -3.66, "lower_mark_eV": -6.3, "upper_mark_eV": -1.7}, "O 2p": {"electrons_per_atom": 5.0, "centre_eV": -4.22, "lower_mark_eV": -6.7, "upper_mark_eV": -1.2}}, "states_at_the_fermi_level_per_eV_per_atom": 0.63, "mean_states_per_eV_per_atom_in_ranges_from_the_fermi_level": {"−1.5 to 0 eV": 0.6, "−0.3 to 0 eV": 0.54, "0 to 0.3 eV": 0.51, "0 to 1.5 eV": 0.29}, "shares_at_the_fermi_level_percent": {"O 2p": 53, "Cu 3d": 23, "Ni 3d": 21, "the rest": 3}, "states_at_the_fermi_level_per_eV_per_atom_of_its_element": {"Cu 3d": 1.02, "Ni 3d": 0.45, "O 2p": 0.58}}, "structure": {"origin_choice": 2, "cell": {"a": 8.162}, "sites": [["Cu", "8a", 0.125, 0.125, 0.125], ["Ni", "16d", 0.5, 0.5, 0.5], ["O", "32e", 0.2602, 0.2602, 0.2602]], "relaxed_in": "r²SCAN+U (U = 2.4 eV on Ni)", "starting_structure": "a calculated one from the Materials Project"}, "ground_state": {"method": "r²SCAN+U", "program": "our DFT code", "energy_above_hull_meV_per_atom": 28, "magnetic_order": "ferrimagnetic"}, "notes_on_the_results": {"notes": ["Within 1.5 eV of the Fermi level the density of states, per eV and atom and averaged over about 0.1 eV, is highest (1.04) at the lower end of that range. Within 1.5 eV of the Fermi level it is lowest (0.000) at the upper end of that range.", "The remaining notes are on the crystal's structure and ground state.", "The electrons with a U may settle in several states, and this is the lowest that a search found in this cell.", "The crystal comes out as a metal with its U, which suits insulators: a U favours moments, and an order of charges or orbitals that would open a gap can be missed."]}, "run_times": {"this_property": ["Our DFT code, r²SCAN+U single point with density of states (14 atoms, 8×8×8 k-mesh, 14×14×14 k-mesh for the density of states, spin-polarised): 23 s on 16 vCPUs (AMD EPYC)."]}}